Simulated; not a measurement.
{"formula": "Na3MnCr2O6", "space_group": "C2/m", "property": "relaxed structure and formation energy", "method": {"name": "r²SCAN+U (U = 1.7 eV on Mn and 1 eV on Cr)", "program": "dft", "known_error": "On oxides and halides with a U in our tests, it missed measured formation enthalpies by 0.03 eV per atom and volumes by 1% on average. Its competing phases and elements may have used any of our builds. Put on one zero, their energies agreed within 0.13 meV per atom in nine of ten, but about one magnetic run in fifty ended in another state."}, "notes": ["A learned potential took the relaxation's first steps, and DFT finished it. No distortion of lower symmetry was looked for, except any that an order of spins or orbitals brings, so the crystal may be unstable against one.", "The hull is built from a list of measured and predicted phases of these elements, in the same method. Most of those were relaxed by a learned potential and then loosely by DFT, which in a few left the potential's cell as it was.", "The energies of the metals with a U, and of O₂, F₂ and Cl₂, each have a shift that is fitted to measured formation enthalpies.", "A label such as Na1 counts that element's sites, in the structure's order.", "The formation energy is relative to bcc Na, Mn's fitted energy, Cr's fitted energy and O₂'s fitted energy.", "Our list of phases has no other structure of this formula, so none was compared.", "Its gap is called direct or indirect in the zone of the magnetic cell, which is twice as large as the crystal's primitive cell and folds its bands.", "In our tests on oxides, the gap in r²SCAN with a U missed measured ones by 0.5 eV on average, and was about as often too wide as too narrow.", "r²SCAN+U can choose the wrong magnetic order, or give one to a crystal that really has none."], "caution": "Some of these results are doubtful; see the notes after them.", "structure": {"cell": {"a": 5.276, "b": 8.844, "c": 5.616, "beta": 109.24}, "sites": [["Na", "2a", 0, 0, 0], ["Na", "4g", 0, 0.3336, 0], ["Mn", "2d", 0, 0.5, 0.5], ["Cr", "4h", 0, 0.1641, 0.5], ["O", "4i", 0.2193, 0, 0.7108], ["O", "8j", 0.2324, 0.3353, 0.6939]], "relaxed_in": "r²SCAN+U (U = 1.7 eV on Mn and 1 eV on Cr)", "before_relaxation": {"source": "a calculated one from the Alexandria database", "space_group": "C2/m", "cell": {"a": 5.378, "b": 9.044, "c": 5.704, "beta": 109.4}, "sites": [["Na", "2a", 0, 0, 0], ["Na", "4g", 0, 0.3344, 0], ["Mn", "2d", 0, 0.5, 0.5], ["Cr", "4h", 0, 0.1644, 0.5], ["O", "4i", 0.2186, 0, 0.7102], ["O", "8j", 0.2322, 0.3358, 0.6925]]}}, "values": {"formation_energy_eV_per_atom": -2.176, "energy_above_hull_meV_per_atom": 22, "band_gap_eV": 1.43, "gap_is_direct": false, "least_direct_gap_eV": 1.45, "density_g_per_cm3": 4.35, "volume_Å3_per_atom": 10.31, "magnetic_order": "antiferromagnetic", "kind_of_order_is_decided_in_this_method": true, "net_moment_μB_per_formula_unit": 0.0, "dimensions_of_bonding": 3, "is_polar": false, "nearest_neighbours_Å": {"Mn–O": 1.98, "Cr–O": 1.99, "Na–O": 2.28}, "neighbours": {"Na1": "6 O (2 at 2.28 and 4 at 2.34 Å) [NaO₆ octahedron, angles 77 to 103°]", "Na2": "6 O (2 at 2.33, 2 at 2.36 and 2 at 2.42 Å) [NaO₆ octahedron, angles 79 to 102°]", "Mn": "6 O (4 at 1.98 and 2 at 2.18 Å) [MnO₆ octahedron, angles 84 to 96°]", "Cr": "6 O (2 at 1.99, 2 at 2.03 and 2 at 2.05 Å) [CrO₆ octahedron, angles 83 to 97°]", "O1": "2 Cr at 1.99 Å, 1 Mn at 2.18 Å and 3 Na (1 at 2.28 and 2 at 2.33 Å)", "O2": "1 Mn at 1.98 Å, 2 Cr at 2.03 and 2.05 Å and 3 Na (1 at 2.34, 1 at 2.36 and 1 at 2.42 Å)"}, "shortest_distances_of_other_pairs_Å": {"Cr–Cr": 2.9, "Na–Na": 2.94, "Mn–Cr": 2.97, "Na–Mn": 3.16, "Na–Cr": 3.16}, "lowest_mixture_of_other_formulas": [{"formula": "NaCrO2", "space_group": "R-3m", "share_of_atoms": 0.667, "formation_energy_eV_per_atom": -2.273, "structure_is_from": "the Materials Project"}, {"formula": "NaMnO2", "space_group": "Pmmn", "share_of_atoms": 0.333, "formation_energy_eV_per_atom": -2.05, "structure_is_from": "the Materials Project"}], "energy_above_that_mixture_meV_per_atom": 22}, "notes_on_the_results": {"notes": ["Through its 6 O, each Na shares edges with 6 Na, 2 Mn and 4 Cr, and corners with 2 Mn and 4 Cr. Through its 6 O, Mn shares edges with 6 Na and 6 Cr, and corners with 6 Na. Through its 6 O, Cr shares edges with 6 Na, 3 Mn and 3 Cr, and corners with 6 Na.", "In its magnetic order, a distortion strains the crystal by up to 0.6% and shifts atoms by up to 0.02 Å, which is averaged out in the structure that is given. Before that averaging, Mn has 6 O (2 at 1.96, 2 at 2.01 and 2 at 2.18 Å); Cr has 6 O at 1.98 to 2.06 Å.", "Occupations of the d shells' natural orbitals, out of 1 for each spin, with U = 1 eV on Cr and 1.7 eV on Mn: Mn, majority 1.00 × 3, 0.99, 0.47 and minority 0.24, 0.17, 0.08, 0.07, 0.06; Cr, majority 0.99, 0.98 × 2, 0.32, 0.30 and minority 0.24, 0.23, 0.10, 0.09 × 2.", "The electrons with a U may settle in several states, and this is the lowest that a search found in this cell."]}, "run_times": {"relaxation_and_ground_state": ["The learned potential PET-OMat, first guess at the structure, which DFT may not use (12 atoms): 7 s on 4 vCPUs (Intel Xeon).", "r²SCAN+U single point, 14 runs (spin-polarised): from 15 s (12 atoms, 4×4×4 k-mesh, light settings) to 54 s (24 atoms, 32 k-points, light settings) on 4 vCPUs (Intel Xeon), summing to 6.2 min.", "r²SCAN+U single point, 7 runs (spin-polarised): from 7 s (24 atoms, 32 k-points, light settings) to 37 s (24 atoms, 180 k-points) on 16 vCPUs, summing to 1.9 min.", "r²SCAN+U search for the lowest filling of the orbitals, 2 runs (spin-polarised, light settings): 36 s (12 atoms, 3×3×3 k-mesh) and 53 s (24 atoms, 18 k-points) on 4 vCPUs (Intel Xeon).", "r²SCAN+U relaxation, 3 runs (spin-polarised): from 17 s (12 atoms, 84 k-points, 7 steps) to 41 s (24 atoms, 48 k-points, 8 steps) on 16 vCPUs (Intel Xeon), summing to 92 s.", "r²SCAN+U single point with band energies, 3 runs (24 atoms, 180 k-points, spin-polarised): from 18 s (bands at 15 k-points) to 73 s (bands at 45 k-points) on 16 vCPUs, summing to 2.7 min.", "Together these used 2.2 vCPU-hours."]}}